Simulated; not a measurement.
{"film": "amorphous Ga₂O₃", "defect": "one added H", "method": "Plane-wave PAW DFT in VASP 6.6.1, with the potentials In_d, Ga_d_GW, Zn, O and H, at 450 eV, in a periodic amorphous cell of about 72 metal atoms, made self-consistent at the one k-point (¼, ¼, ¼). Each run begins with a rough one in PBEsol, which in a charged cell gives a BRMIX warning, as it starts from neutral atoms. Every run is a single point at a structure that r²SCAN relaxed in our DFT code, in a cell that a learned potential had quenched. A defect's structure is a minimum from a search about one site. It needn't be the lowest there, nor its charge the stable one. The cell has one defect for about 100 O, and a uniform background cancels any charge. Its O are matched to the perfect film's by the least movement, which also names any vacant site, and a distance from the defect is from the nearest of that site and its H. r²SCAN and LAK are meta-GGAs, and HSE06 is a screened hybrid. A quadrupole coupling, as NMR sees it, is C_Q = eQV_zz/h, where V_zz is the largest principal value in size of the electric field gradient at the nucleus, with the atoms at rest and no spin. η is that tensor's asymmetry, from 0 to 1, and near 1 the sign of C_Q means little. Q is 2.85783 for ²H, −25.58 for ¹⁷O, 772 for ¹¹⁵In, 107 for ⁷¹Ga and 122 for ⁶⁷Zn, in mb (Pyykkö, Mol. Phys. 116, 1328, 2018), the last good to 8%. The cores are frozen, so their polarisation is left out. The atoms described are any H, any hydroxyl's O, the nearest metal to any H on metal and, where electrons are trapped, the nearby metal or pair of metals whose spheres gain most s electrons in r²SCAN. Beside an H, those must also match the metals that hold the electrons in our DFT code. If that leaves no O or no metal, the most changed one is added, which is that within 4 Å whose 1s level the defect moves most, up or down. In, Ga and Zn count as bonded to O within 2.65, 2.35 and 2.5 Å, and to H within 2.45, 2.2 and 2.25, and H to O within 1.3.", "film's_making": "The film is modelled by 8 cubic, periodic and stoichiometric cells of 180 atoms, with no surface and no hydrogen of their own. A learned potential cooled each from a melt, at 10 K/ps from 1,900 to 700 K, at no pressure. r²SCAN relaxed the cells to zero pressure, though a cube keeps a shear stress of about 1 GPa, and aged them: it put a vacancy (neutral, and +2) or a proton at each O, or a hydride beside each metal atom, relaxed, undid that and relaxed again, and kept any form that was over 0.04 eV lower with no O–O or metal–metal bond. A wider search can still find lower ones. A sputtered or ALD film isn't made so, and its structure may differ.", "known_errors": "Against PySCF's r²SCAN with all electrons in 11 small molecules, the gradients at In, Ga and Zn were on average 10 to 12% too small with the usual potentials, and 2 to 4% with semicore ones, which free the next s and p shells. With either they were about 4% too small at O, and 3% too large at H. In four cells of amorphous InGaZnO₄, semicore potentials raised In's by 10%, Ga's by 9% and Zn's by 4%. No value here is corrected for that. In five defects' cells with the usual potentials, a cutoff of 600 eV or four k-points moved an element's in r²SCAN by under 1% on average. No larger cell was tried, and no second code has repeated a film.", "lab_check": "Against seven measured couplings of Zn, Ga and O in crystalline oxides and hydroxides, r²SCAN's median miss was 20%, which misses our bar of 15%, LAK's 20% and HSE06's 18%. r²SCAN's were 20 to 26% too small at three Ga, 43% at the one Zn, and up to 17% too large at three O. With semicore potentials, which we tried afterwards, its median miss was 18%. We found none at In or H, or in a film.", "series": "Quadrupole couplings: added H atoms in amorphous Ga₂O₃", "cell": {"name": "cell 4, site 168", "atoms_with_no_defect": "Ga72 O108", "side_Å": 12.82, "film's_density_g/cm³": 5.26}, "charge": "−1", "hydrogen_is": "a hydroxyl", "atoms_within_4_Å_of_the_defect_or_described_below,_by_their_numbers_in_this_cell,_xyz_in_Å": "H 180: 0.00 0.00 0.00; O 113: 0.63 0.27 0.69; O 73: -2.05 0.09 -0.54; Ga 36: 2.16 0.79 -0.34; Ga 48: 0.20 2.03 1.53; Ga 42: -2.22 0.00 1.31; O 94: 1.31 1.51 -1.80; O 99: -0.88 2.55 -0.03; O 101: 2.40 -1.09 -0.63; Ga 25: -1.63 1.81 -1.63; O 166: -1.31 1.13 2.41; O 168: 0.45 -2.92 -0.38; O 90: -1.95 -1.82 1.63; Ga 68: 2.01 -2.39 0.73; O 117: 1.81 2.67 0.43; O 141: -0.91 0.78 -3.04; Ga 33: -1.26 -3.00 0.30; O 103: 1.13 -1.99 2.47; O 167: 1.59 1.28 2.87; Ga 32: 0.73 3.30 -1.18; Ga 7: -3.19 -1.05 -1.47; Ga 47: 1.52 -0.47 3.44; O 173: -2.37 -2.70 -1.30; Ga 50: 0.95 1.14 -3.60; Ga 56: -1.10 4.78 -0.38", "about_this_form": ["A wider search in r²SCAN has since found a lower form at this site and charge.", "Its H is bonded as at charge +1, and metals nearby trap the two further electrons. Except in Ga-rich films with no In, such forms nearly always lie over their site's form at +1 in HSE06, even with the Fermi level at the conduction edge.", "The film doesn't go back once this defect is undone, so its changes include a lasting rearrangement."], "nuclei": [{"nucleus": "²H of atom 180", "is": "a hydroxyl's H", "neighbours_(and_how_many_O_each_metal_has)": "nearest O at 0.972 and 2.12 Å; its O has Ga at 1.92 Å (5 O), Ga at 1.99 Å (6 O)", "C_Q_MHz": {"r²SCAN": 0.276, "LAK": 0.275, "HSE06": 0.277}, "η": {"r²SCAN": 0.06, "LAK": 0.06, "HSE06": 0.06}}, {"nucleus": "¹⁷O of atom 113", "is": "a hydroxyl's O", "neighbours_(and_how_many_O_each_metal_has)": "Ga at 1.92 Å (5 O), Ga at 1.99 Å (6 O); H at 0.972 Å", "from_the_defect_Å": 0.97, "in_the_perfect_film": "Ga at 1.88 Å (5 O), Ga at 1.92 Å (4 O), Ga at 1.99 Å (6 O)", "moved_from_there_Å": 0.23, "in_the_perfect_film_in_r²SCAN": {"C_Q_MHz": -5.31, "η": 0.63}, "C_Q_MHz": {"r²SCAN": -6.84, "LAK": -7.08, "HSE06": -6.83}, "η": {"r²SCAN": 0.51, "LAK": 0.45, "HSE06": 0.53}}, {"nucleus": "⁷¹Ga of atom 56", "is": "a metal with a share of the trapped electrons", "neighbours": "O at 1.92, 2.04 and 2.27 Å; nearest metal Ga at 2.49 Å", "from_the_defect_Å": 4.92, "in_the_perfect_film": "O at 1.88, 1.91, 1.94, 1.95 and 2.06 Å; nearest metal Ga at 2.71 Å", "moved_from_there_Å": 1.11, "s_electrons_gained_in_r²SCAN": 0.28, "in_the_perfect_film_in_r²SCAN": {"C_Q_MHz": 17.1, "η": 0.79}, "C_Q_MHz": {"r²SCAN": -36.3, "LAK": -38.0, "HSE06": -37.7}, "η": {"r²SCAN": 0.43, "LAK": 0.42, "HSE06": 0.43}}], "other_atoms_within_4_Å": {"columns": "the atom (and its neighbours), its distance from the defect in Å, C_Q in MHz in the perfect film in r²SCAN, the same here in r²SCAN, LAK and HSE06, and η here in r²SCAN", "rows": ["O 73 (Ga3) 2.12 6.16 5.12 4.81 5.26 0.37", "Ga 36 (5 O) 2.33 14.5 14.0 14.0 14.3 0.86", "Ga 48 (6 O) 2.55 -13.0 -9.6 -9.6 -9.8 0.07", "Ga 42 (4 O) 2.58 -20.0 24.8 24.9 25.5 0.70", "O 94 (Ga3) 2.69 5.48 5.76 5.48 5.91 0.41", "O 99 (Ga4) 2.70 -1.84 -2.75 -2.59 -2.98 0.26", "O 101 (Ga3) 2.71 6.04 5.81 5.51 5.94 0.30", "Ga 25 (5 O, was 4 O) 2.93 -17.9 11.8 11.7 12.1 0.83", "O 166 (Ga3) 2.97 -5.81 -5.05 -4.76 -5.22 0.94", "O 168 (Ga3) 2.98 6.29 6.47 6.09 6.65 0.50", "O 90 (Ga3) 3.13 6.21 6.31 5.92 6.52 0.46", "Ga 68 (5 O) 3.21 -19.3 21.2 21.3 21.6 0.64", "O 117 (Ga4) 3.25 2.67 -1.86 -1.79 -1.99 0.79", "O 141 (Ga3) 3.27 5.44 5.82 5.43 6.03 0.28", "Ga 33 (4 O) 3.27 25.8 21.7 22.0 22.4 0.50", "O 103 (Ga3) 3.36 5.84 5.75 5.49 5.88 0.51", "O 167 (Ga3) 3.52 5.46 5.58 5.18 5.82 0.57", "Ga 32 (5 O) 3.58 17.1 -5.8 -6.0 -5.8 0.42", "Ga 7 (4 O) 3.67 -18.8 13.5 13.5 13.9 0.95", "Ga 47 (4 O) 3.79 -17.7 -17.0 -17.1 -17.6 0.60", "O 173 (Ga4) 3.82 2.83 2.70 2.59 2.76 0.36", "Ga 50 (5 O) 3.90 -10.5 -13.6 -13.8 -14.1 0.70"]}, "run_times": ["r²SCAN ground state, with core levels and field gradients, in VASP, 2 runs (180 to 181 atoms): 464 to 483 s each on 16 vCPUs (Intel Xeon).", "LAK ground state, with core levels and field gradients, in VASP (181 atoms): 805 s on 16 vCPUs (AMD EPYC).", "HSE06 ground state, with core levels and field gradients, in VASP (181 atoms): 2,521 s on 16 vCPUs (Intel Xeon)."]}